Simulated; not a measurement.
{"formula": "KMgNiCl6", "space_group": "C2", "property": "magnetic ground state among collinear orders", "method": {"name": "r²SCAN+U+rVV10 (U = 2.4 eV on Ni)", "program": "dft", "known_error": "On oxides and halides with a U in our tests, it told rightly whether a magnet has a net moment or is an antiferromagnet in 158 of 184, missed measured ordered moments by 0.3 μB on average, and gave an order to 10 of 11 that really have none. Its competing phases and elements may have used any of our builds. Put on one zero, their energies agreed within 0.13 meV per atom in nine of ten, but about one magnetic run in fifty ended in another state."}, "notes": ["The moments are spins alone, and a site's is that within a sphere whose radius is about 0.4 of its atom's shortest bond.", "A label such as Cl1 counts that element's sites, in the structure's order.", "In our tests on five chlorides and bromides, the gap in r²SCAN with a U was up to 1.5 eV too narrow."], "caution": "Some of these results are doubtful; see the notes after them.", "values": {"magnetic_order": "antiferromagnetic", "kind_of_order_is_decided_in_this_method": true, "net_moment_μB_per_formula_unit": 0.0, "site_moments_μB": {"Ni": [1.19, -1.19], "Cl1": [0.06, -0.06], "Cl2": [0.05, -0.05], "Cl3": [0.09, -0.09]}, "list_of_orders": [{"order": "the ground state's order (spins opposed in all of the Ni–Ni pairs at 6.12 Å and all at 6.85 Å)", "energy_meV_per_magnetic_atom": -1.3}, {"order": "spins opposed in all of the Ni–Ni pairs at 6.12 Å and none at 6.85 Å", "energy_meV_per_magnetic_atom": -1.2}, {"order": "spins opposed in half of the Ni–Ni pairs at 6.12 Å and none at 6.85 Å", "energy_meV_per_magnetic_atom": -0.6}, {"order": "spins opposed in half of the Ni–Ni pairs at 6.12 Å and all at 6.85 Å", "energy_meV_per_magnetic_atom": -0.6}, {"order": "parallel spins", "energy_meV_per_magnetic_atom": 0}]}, "structure": {"cell": {"a": 6.418, "b": 10.425, "c": 6.852, "beta": 92.54}, "sites": [["K", "2a", 0, 0, 0], ["Mg", "2b", 0, 0.6741, 0.5], ["Ni", "2b", 0, 0.3289, 0.5], ["Cl", "4c", 0.1342, 0.4856, 0.6941], ["Cl", "4c", 0.172, 0.1815, 0.6885], ["Cl", "4c", 0.1995, 0.815, 0.7155]], "relaxed_in": "r²SCAN+U+rVV10 (U = 2.4 eV on Ni)", "starting_structure": "a calculated one from the Alexandria database"}, "ground_state": {"method": "r²SCAN+U+rVV10", "program": "dft", "energy_above_hull_meV_per_atom": 107}, "notes_on_the_results": {"notes": ["By their coarse meshes of k-points, the list's energies can be several meV off.", "Spins are opposed in all of the Ni–Ni pairs at 6.12 Å and in none at 6.42 Å. With its spins parallel, the net moment is 1.00 μB per formula unit, which counts the spin outside the spheres too.", "This is the lowest state found from seven collinear starts. The list's distances and energies, per Ni, are from rougher runs with fewer k-points, on the structure relaxed from parallel spins. With the full k-points, and relaxed only where that promised a gain, this state lies 1.3 meV per Ni below parallel spins. Relaxing this order promised next to no gain, so its structure is the one to which the parallel start relaxed. The list leaves out further states, from +0.2 up.", "The electrons with a U may settle in several states, and this is the lowest that a search found in this cell."]}}